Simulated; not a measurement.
{"formula": "Al5Sb3Te3", "space_group": "Pmm2", "property": "spin–orbit splittings at the band edges", "method": {"name": "r²SCAN with spin–orbit coupling", "program": "dft", "known_error": "In our tests on 11 semiconductors with no atom heavier than tellurium, r²SCAN's split-off energies were typically 5% under the measured ones (in Carrier and Wei, arXiv:cond-mat/0403409), while its gaps are usually too narrow, and its spin splittings have had only one test against measurement (Sakano et al., arXiv:1205.3005)."}, "notes": ["The bands, and so the gap, were made self-consistent with spin–orbit coupling, with no atom moved.", "Coordinates of k are in the reciprocal axes of the conventional cell.", "The remaining notes are on the crystal's structure and ground state.", "Without spin–orbit coupling, a narrow gap in r²SCAN+rVV10 of a compound of Sb, Te, Hg or Tl can be too wide as well as too narrow."], "values": {"r²SCAN_gap_without_the_coupling_eV": 1.19, "r²SCAN_gap_with_the_coupling_eV": 1.15, "valence_top_at": "near k = (0, 0.04, 0)", "conduction_bottom_at": "near k = (0, 0.48, 0.5)", "valence_spin_splitting_meV": 3, "valence_spin_splitting_coefficient_α_eV_Å": 0.11, "conduction_spin_splitting_meV": 5, "conduction_spin_splitting_coefficient_α_eV_Å": 0.37}, "structure": {"cell": {"a": 4.283, "b": 12.847, "c": 6.114}, "sites": [["Al", "1a", 0, 0, 0], ["Al", "2g", 0, 0.342, 0.0114], ["Al", "2h", 0.5, 0.1699, 0.5034], ["Sb", "1c", 0.5, 0, 0.2555], ["Sb", "2g", 0, 0.1724, 0.7588], ["Te", "1b", 0, 0.5, 0.757], ["Te", "2h", 0.5, 0.3457, 0.2786]], "relaxed_in": "r²SCAN+rVV10", "starting_structure": "a calculated one from the Alexandria database"}, "ground_state": {"method": "r²SCAN+rVV10", "program": "dft", "energy_above_hull_meV_per_atom": 7, "magnetic_order": "none"}, "notes_on_the_results": {"notes": ["Without the coupling, neither edge is a threefold level that lies clear of the other bands, so no split-off energy is given.", "Spins at the valence edge: the band's two branches lie 2.6 meV apart. The edge lies 0.020 Å⁻¹ from Γ, where time reversal makes them meet, and under 1 meV higher than the band there. Near Γ they part by 2αk, with a linear coefficient α of 0.11 eV Å along [1 0 0], 0.07 along [0 1 0], and next to nothing at right angles to both. The spins turn the opposite way to k as k goes round the point, in Dresselhaus's pattern. Their component along any one axis makes up at most 77% of their squared length, with each direction of k weighted by its splitting squared. But the spin–orbit field that splits the branches keeps less to one axis than the spins do, since they follow it more fully along some axes than along others. The field's share, which is the largest α² over the sum of α² along α's three principal axes, is 73%, and counts as the overall share. Rashba's pattern makes up 8% of the spins' squared length, with the same weights.", "Spins at the conduction edge: the band's two branches lie 5.1 meV apart. The edge lies 0.010 Å⁻¹ from the zone-boundary point k = (0, 0.5, 0.5), where time reversal makes them meet, and 1.4 meV lower than the band there. Near that point they part by 2αk, with a linear coefficient α of 0.37 eV Å along [1 0 0], 0.25 along [0 1 0], and next to nothing at right angles to both. The edge's offset is partly in a direction with less splitting, and parts the levels only as 0.007 Å⁻¹ would at the largest α. The spins circle round the point at right angles to k, in Rashba's pattern. Their component along any one axis makes up at most 68% of their squared length, with each direction of k weighted by its splitting squared. Rashba's pattern makes up 96% of the spins' squared length, with the same weights."]}, "run_times": {"this_property": ["r²SCAN single point, 2 runs (11 atoms): 6 s (30 k-points) and 12 s (120 k-points) on 4 vCPUs (AMD EPYC).", "r²SCAN single point with band energies, 3 runs (11 atoms, 30 k-points): from 13 s (bands at 32 k-points) to 35 s (bands at 72 k-points) on 4 vCPUs (Intel Xeon), summing to 62 s.", "r²SCAN+SOC single point with band energies (11 atoms, 30 k-points, with a search for the band edges over many further k-points): 57 s on 16 vCPUs (AMD EPYC).", "Together these used 21 vCPU-minutes."]}}